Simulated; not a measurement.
{"formula": "KCeTiO4", "space_group": "P4/nmm", "property": "band gap", "method": {"name": "HSE06, without phonons or spin–orbit coupling", "program": "dft", "known_error": "We have no test on such magnets, and in our tests on 44 magnetic insulators of 3d metals HSE06 missed the measured gap by 0.7 eV on average."}, "notes": ["The remaining notes are on the crystal's structure and ground state.", "r²SCAN+U can choose the wrong magnetic order, or give one to a crystal that really has none."], "caution": "The crystal's structure or ground state is in some doubt; see the notes after the results.", "structure": {"origin_choice": 2, "cell": {"a": 3.824, "c": 13.462}, "sites": [["K", "2c", 0.25, 0.25, 0.0923], ["Ce", "2c", 0.25, 0.25, 0.3958], ["Ti", "2c", 0.25, 0.25, 0.7572], ["O", "2c", 0.25, 0.25, 0.5677], ["O", "2c", 0.25, 0.25, 0.8869], ["O", "4f", 0.75, 0.25, 0.2744]], "relaxed_in": "r²SCAN+U (U = 1 eV on Ce and 1.4 eV on Ti)", "starting_structure": "a calculated one, made by putting other elements into a structure from the Materials Project or the Crystallography Open Database and relaxing it with the learned potential PET-OMat"}, "values": {"band_gap_eV": 1.77, "gap_type": "direct", "valence_top_at": "Γ", "conduction_bottom_at": "Γ", "least_direct_gap_eV": 1.77, "sizes_of_the_largest_moments_within_atomic_spheres_μB": {"Ce": 0.93}}, "ground_state": {"method": "r²SCAN+U", "program": "dft", "energy_above_hull_meV_per_atom": 0, "band_gap_eV": 0.3, "magnetic_order": "ferromagnetic", "kind_of_order_is_decided_in_this_method": false}, "notes_on_the_results": {"notes": ["Both edges belong to the majority spin.", "The valence bands are as high at Z, to within 0.01 eV.", "The remaining notes are on the crystal's structure and ground state.", "The magnetic order is undecided, since the lowest states are too close to rank with confidence.", "An order of the f orbitals strains the crystal by up to 0.3%, which is averaged out in the structure that is given."]}, "run_times": {"this_property": ["HSE06 single point with band energies, 2 runs (14 atoms, 36 k-points, spin-polarised): 2.0 min (bands at 3 k-points) and 2.8 min (bands at 4 k-points) on 16 vCPUs."]}}